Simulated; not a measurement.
{"formula": "Cd4Te3S", "space_group": "Pmm2", "property": "infrared spectrum", "method": {"name": "r²SCAN+rVV10, from the harmonic vibrations at Γ and the Born charges, with the response to a field in r²SCAN", "program": "dft", "known_error": "In our tests of r²SCAN on 200 measured infrared and Raman lines of 41 crystals, half of the frequencies were within 1.6% and nine in ten within 7%, soft ones worst, but no intensity was compared with a measurement."}, "notes": ["By symmetry, the optical modes are 2A2, seen in Raman spectra alone; and 7A1 + 5B1 + 7B2, seen in both Raman and infrared spectra.", "Only a few kinds of bond are examined in naming a mode's motion, so it may also stretch others.", "The lines are at their harmonic, transverse frequencies. Stability away from Γ wasn't calculated. Intensities are areas, averaged over directions and for a mole of the formula as it's written. A relative one has the largest as 100, and is null where symmetry forbids the line. Brackets give the direction of the field that is absorbed. Only the main shares of the kinetic energy are given.", "The values leave out spin–orbit coupling.", "The remaining notes are on the crystal's structure and ground state.", "Without spin–orbit coupling, a narrow gap in r²SCAN+rVV10 of a compound of Sb, Te, Hg or Tl can be too wide as well as too narrow.", "With spin–orbit coupling a gap in r²SCAN+rVV10 is usually too narrow, so it needn't be nearer the real one than the gap without."], "caution": "Some of these results are doubtful; see the notes after them.", "values": {"infrared_active_lines": 19, "strongest_line_cm-1": 259, "its_intensity_km_per_mol": 249, "total_intensity_km_per_mol": 1480, "highest_polar_longitudinal_frequency_cm-1": 274, "lines": [{"frequency_cm-1": 31, "symmetry": "B1 (∥ a)", "relative_intensity": 0, "raman_active": true, "kinetic_energy": "Cd 58%, Te 42%"}, {"frequency_cm-1": 32, "symmetry": "A2", "relative_intensity": null, "raman_active": true, "kinetic_energy": "Cd 53%, Te 47%"}, {"frequency_cm-1": 35, "symmetry": "B2 (∥ b)", "relative_intensity": 0, "raman_active": true, "kinetic_energy": "Cd 65%, Te 34%"}, {"frequency_cm-1": 42, "symmetry": "B1 (∥ a)", "relative_intensity": 0, "raman_active": true, "kinetic_energy": "Cd 82%"}, {"frequency_cm-1": 49, "symmetry": "A1 (∥ c)", "relative_intensity": 0, "raman_active": true, "kinetic_energy": "Cd 69%, Te 28%"}, {"frequency_cm-1": 55, "symmetry": "B2 (∥ b)", "relative_intensity": 0, "raman_active": true, "kinetic_energy": "Cd 67%, Te 31%"}, {"frequency_cm-1": 100, "symmetry": "A1 (∥ c)", "relative_intensity": 0, "raman_active": true, "kinetic_energy": "Cd 62%, Te 36%"}, {"frequency_cm-1": 102, "symmetry": "B2 (∥ b)", "relative_intensity": 3, "raman_active": true, "kinetic_energy": "Cd 77%, Te 19%"}, {"frequency_cm-1": 129, "symmetry": "A1 (∥ c)", "relative_intensity": 2, "raman_active": true, "kinetic_energy": "Cd 79%, Te 21%"}, {"frequency_cm-1": 139, "symmetry": "A1 (∥ c)", "relative_intensity": 4, "raman_active": true, "kinetic_energy": "Te 52%, Cd 47%"}, {"frequency_cm-1": 142, "symmetry": "A1 (∥ c)", "relative_intensity": 95, "raman_active": true, "kinetic_energy": "Te 57%, Cd 43%"}, {"frequency_cm-1": 143, "symmetry": "B1 (∥ a)", "relative_intensity": 87, "raman_active": true, "kinetic_energy": "Cd 51%, Te 49%"}, {"frequency_cm-1": 143, "symmetry": "B2 (∥ b)", "relative_intensity": 90, "raman_active": true, "kinetic_energy": "Te 53%, Cd 46%"}, {"frequency_cm-1": 145, "symmetry": "B2 (∥ b)", "relative_intensity": 1, "raman_active": true, "kinetic_energy": "Te 62%, Cd 38%"}, {"frequency_cm-1": 147, "symmetry": "A2", "relative_intensity": null, "raman_active": true, "kinetic_energy": "Te 53%, Cd 47%"}, {"frequency_cm-1": 149, "symmetry": "B1 (∥ a)", "relative_intensity": 14, "raman_active": true, "kinetic_energy": "Te 57%, Cd 43%"}, {"frequency_cm-1": 156, "symmetry": "B2 (∥ b)", "relative_intensity": 13, "raman_active": true, "kinetic_energy": "Te 56%, Cd 44%"}, {"frequency_cm-1": 158, "symmetry": "A1 (∥ c)", "relative_intensity": 1, "raman_active": true, "kinetic_energy": "Te 60%, Cd 40%"}, {"frequency_cm-1": 231, "symmetry": "B1 (∥ a)", "relative_intensity": 97, "raman_active": true, "kinetic_energy": "S 85%", "motion": "stretches Cd–S"}, {"frequency_cm-1": 245, "symmetry": "A1 (∥ c)", "relative_intensity": 86, "raman_active": true, "kinetic_energy": "S 90%", "motion": "stretches Cd–S"}, {"frequency_cm-1": 259, "symmetry": "B2 (∥ b)", "relative_intensity": 100, "raman_active": true, "kinetic_energy": "S 88%", "motion": "stretches Cd–S"}]}, "structure": {"cell": {"a": 4.493, "b": 9.017, "c": 6.305}, "sites": [["Cd", "1a", 0, 0, 0], ["Cd", "1b", 0, 0.5, 0.0561], ["Cd", "2h", 0.5, 0.2697, 0.4989], ["Te", "1c", 0.5, 0, 0.2673], ["Te", "2g", 0, 0.2628, 0.7653], ["S", "1d", 0.5, 0.5, 0.2623]], "relaxed_in": "r²SCAN+rVV10", "starting_structure": "a calculated one, made by putting other elements into a structure from the Materials Project or the Crystallography Open Database and relaxing it with the learned potential PET-OMat"}, "ground_state": {"method": "r²SCAN+rVV10", "program": "dft", "energy_above_hull_meV_per_atom": 21, "magnetic_order": "none"}, "notes_on_the_results": {"notes": ["The second strongest line, at 231 cm⁻¹, is 97% as strong as the strongest, so a small error could make them change places.", "The Born charges, as means over directions and each element's atoms, are 2.23 for Cd, −2.08 for Te and −2.69 for S.", "The remaining notes are on the crystal's structure and ground state.", "Another structure of this formula, one from Alexandria in space group Pmn2_1, lies 7 meV per atom below the crystal."]}, "run_times": {"this_property": ["r²SCAN+rVV10 finite-difference Γ-point phonons with their ground state (8 atoms, 96 k-points): 55 s on 16 vCPUs (AMD EPYC).", "r²SCAN DFPT permittivity and Born charges with their ground state (8 atoms, 96 k-points, 350-point k-mesh for the density and further k-points of its own for the field's response): 3.5 min on 4 vCPUs (AMD EPYC 9R45).", "Together these used 29 vCPU-minutes."]}}